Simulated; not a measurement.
{"formula": "PbBi2S4", "space_group": "Pnma", "property": "the elastic constants, and the bulk, shear and Young's moduli", "method": {"name": "small strains, starting from the crystal as relaxed in AM05", "program": "VASP 6.6.1", "run_in": "AM05", "as_run": ["VASP strained the relaxed crystal, in AM05."], "by_quantity": ["bulk modulus: AM05, Hill's mean"], "in_general": "The cell is strained slightly along each independent direction, its atoms are relaxed, and the elastic constants are read from the stresses, in the ground state's own method and magnetic order. The moduli are Hill's means for a dense polycrystal at 0 K. They say how a perfect crystal gives at first, and nothing of when it yields or breaks. Our DFT code, VASP or ABINIT gives the forces and stresses, and our own scripts fit the constants to them. Outside our DFT code they also relax the atoms, and they correct VASP's stress for its cutoff."}, "notes": ["VASP strained the relaxed crystal, in AM05."], "values": {"bulk_modulus_in_GPa": 31, "shear_modulus_in_GPa": 18, "Young's_modulus_in_GPa": 45}, "structure": {"cell": {"a": 12.156, "b": 4.018, "c": 14.707}, "sites": [["Pb", "4c", 0.2218, 0.25, 0.166], ["Bi", "4c", 0.0778, 0.25, 0.8989], ["Bi", "4c", 0.0678, 0.25, 0.3922], ["S", "4c", -0.0036, 0.25, 0.2126], ["S", "4c", 0.0808, 0.25, 0.5851], ["S", "4c", 0.2843, 0.25, 0.8113], ["S", "4c", 0.3645, 0.25, 0.5281]], "relaxed_in": "AM05", "starting_structure": "a measured one from the Crystallography Open Database"}, "notes_on_the_results": {"notes": ["Elastic constants in GPa (atoms relaxed under strains of about 1%, x along a and y in the plane of a and b): C₁₁ = 39.5, C₁₂ = 16.8, C₁₃ = 3.8, C₂₂ = 90.4, C₂₃ = 32.8, C₃₃ = 77.3, C₄₄ = 30.3, C₅₅ = 9.9, C₆₆ = 10.3.", "A polycrystal, by Hill's mean: bulk modulus 31.1 GPa, shear modulus 18.0 GPa, Young's modulus 45.2 GPa, Poisson's ratio 0.26."]}, "run_times": {"this_calculation": ["The learned potential PET-OMat, finite-difference Hessian to precondition DFT's relaxation, 7 runs (28 atoms): 10 to 12 s each on 4 vCPUs (Intel Xeon), summing to 74 s.", "VASP, AM05 relaxation in a fixed cell for the elastic constants, 7 runs (28 atoms, 24 k-points): from 6.7 min (3 steps) to 14 min (4 steps) on 32 vCPUs (AMD EPYC), summing to 75 min.", "Together these used 40 vCPU-hours."]}}